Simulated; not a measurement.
{"formula": "Ca2Ag6Ga3", "space_group": "P-62m", "property": "electric field gradients and quadrupole couplings", "method": {"name": "r²SCAN", "program": "dft", "known_error": "In our tests on 74 crystals, 83 quadrupole couplings of various elements lay typically 10% from the measured ones, and within 25% four times in five, though small ones can be far off."}, "notes": ["The gradients are for atoms at rest. Vzz is the tensor's principal value of largest size. A coupling is the size of eQVzz/h, for the isotope's tabulated quadrupole moment Q (Stone, IAEA, INDC(NDS)-0833, 2021). A site's number counts its element's sites in the structure's order."], "caution": "Some of these results are doubtful; see the notes after them.", "values": {"sites": {"Ca": {"Vzz_1e21_V_per_m2": 0.3, "asymmetry": 0.0, "isotope": "43Ca", "quadrupole_coupling_size_MHz": 0.3, "highest_NQR_line_MHz": 0.064}, "Ag1": {"Vzz_1e21_V_per_m2": 6.69, "asymmetry": 0.92}, "Ag2": {"Vzz_1e21_V_per_m2": 1.8, "asymmetry": 0.97}, "Ga": {"Vzz_1e21_V_per_m2": 4.99, "asymmetry": 0.17, "Vzz_axis": "at right angles to c", "isotope": "69Ga", "quadrupole_coupling_size_MHz": 20.6, "highest_NQR_line_MHz": 10.4}}}, "structure": {"cell": {"a": 7.641, "c": 4.489}, "sites": [["Ca", "2c", "1/3", "2/3", 0], ["Ag", "3f", 0.2122, 0, 0], ["Ag", "3g", 0.7285, 0, 0.5], ["Ga", "3g", 0.3929, 0, 0.5]], "relaxed_in": "r²SCAN", "starting_structure": "a calculated one from the Alexandria database"}, "ground_state": {"method": "r²SCAN", "program": "dft", "energy_above_hull_meV_per_atom": 77, "magnetic_order": "none"}, "notes_on_the_results": {"notes": ["At Ga, a coarser mesh of k-points changes the gradient by 5%.", "By Löwdin's projections, Ga's p orbital along the axis of Vzz holds 0.81 electrons, and the two across it 0.95 each on average. These counts move charge from anions to cations, so they compare only between sites with like neighbours, and to about 0.03 electron. In our tests an imbalance of under 0.2 electron followed the gradient poorly.", "At Ca, Ag1 and Ag2, a coarser mesh of k-points may change the gradient by up to a quarter, or by 0.04 × 10²¹ V/m² where it is small.", "Where the asymmetry is near 1, Vzz's sign and axis say little."]}, "run_times": {"this_property": ["r²SCAN single point with electric field gradients (11 atoms, 1,134 k-points): 18 s on 16 vCPUs (AMD EPYC).", "r²SCAN single point with electric field gradients (11 atoms, 539 k-points): 26 s on 4 vCPUs (AMD EPYC).", "r²SCAN single point (11 atoms, 539 k-points): 1.7 min on 4 vCPUs (Intel Xeon).", "Together these used 13 vCPU-minutes."]}}